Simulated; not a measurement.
{"material": "ZnO with S on 8.33% of the anion sites, stress-free", "wanted": "its permittivity, stiffness and piezoelectric constants", "series": ["ZnO with n S on anion sites, in a cell of 48 formula units, stress-free: the number n changes"], "method": "Plane-wave PAW DFT in our DFT code, at 0 K, in a neutral periodic cell of 48 formula units, Zn48O44S4, with a smooth cutoff centred at 570 eV (510 in HSE06). Structures were searched with the learned potential PET-MAD, and relaxed on the forces of r²SCAN+rVV10. Vacancies and guest anions are on the lowest sites that a search of the stress-free phase found. The cell's a and c are relaxed, and it keeps its hexagonal shape. Values in r²SCAN, PBEsol, LDA and HSE06 are each relaxed again in that functional, on its own lattice. Gaps are between the last filled and the first empty level on four k-points that include Γ, after a search for lower electronic states. Optical permittivities and Born charges are by perturbation theory, on k-points that our DFT code refines. The ions' harmonic response, the stiffness and the Berry phases are by finite differences on a shifted 2×2×2 k-mesh, and in HSE06 on those four points.", "definitions": "Permittivities are relative and at fixed strain, stiffnesses are at fixed field, and piezoelectric constants are the proper ones. All are those of one domain, with no part from moving walls, hopping defects or a change of phase. Axis 3 is c, from a cation to the anion that it bonds along c, and the tensors are averaged about it. d33f = e33/C33 and e31f = e31 − e33·C13/C33 are a clamped film's, kt² = e33²/(e33² + ε₀·ε33·C33), and the sound speed is the longitudinal one at open circuit. The effective polar frequency is that at which one vibration with all the Born charges' strength would give the ions' part of the permittivity. The shifts are means along axis 3, for a field or a strain along it, and linearity is tested only there. Coordinations are Hoppe's effective ones.", "known_errors": ["Mean errors of r²SCAN+rVV10 against measurements at room temperature, with marks that were set beforehand: undoped wurtzites' stiffness, 5% on 15 values (mark 10%); undoped wurtzites' piezoelectric constants, 17% on 6 values (mark 20%); undoped wurtzites' static permittivity, 8% on 5 values (mark 15%); d33 in wurtzite alloys other than AlScN, 57% on 4 values (mark 30%), which misses; their gain in d33, 37% on 6 changes with doping (mark 50%); wurtzites' optical permittivity, 12% on 11 values (mark 10%) and 37% on 5 changes with doping (mark 50%), which misses.", "For ZnO and its alloys alone, the sizes were off by these amounts: static permittivity +12 to +18% (2 values); constants e +9 to +43% (3 values); constants d +71 to +122% (2 values); stiffness −19 to +14% (5 values); optical permittivity +13 to +20% (7 values).", "Most alloys' measured values are films' or resonators', and laboratories differ by up to about half, so that error may not all be the method's. Strained films, GaN's piezoelectric constants and hosts other than AlN, GaN and ZnO weren't checked against measurements.", "Against denser k-meshes, in three alloys, the semilocal permittivities, stiffnesses and e33 moved by 0.2% at most, and the shears' e by under 2%.", "In 8 polar cells VASP, along our DFT code's patterns of shifts, differed on average by 12.6% in the ions' part of ε33, 1.2% in e33 and 0.3% in C33.", "In 12 nitride alloys, the standard deviation between two or three quasi-random arrangements was 0 to 8% in e33, 1 to 12% in d33f and 0 to 5% in ε33."], "phases": {"wurtzite": {"static_permittivity_33": {"r²SCAN+rVV10": 9.86, "r²SCAN": 9.99, "PBEsol": 11.13, "LDA": 10.45, "HSE06": 9.47}, "static_permittivity_11": {"r²SCAN+rVV10": 8.93, "r²SCAN": 9.03, "PBEsol": 10.1, "LDA": 9.53, "HSE06": 8.44}, "optical_permittivity_33": {"r²SCAN+rVV10": 4.65, "r²SCAN": 4.6, "PBEsol": 5.48, "LDA": 5.32, "HSE06": 4.02}, "optical_permittivity_11": {"r²SCAN+rVV10": 4.5, "r²SCAN": 4.46, "PBEsol": 5.32, "LDA": 5.15, "HSE06": 3.9}, "e33_C_per_m2": {"r²SCAN+rVV10": 1.25, "r²SCAN": 1.19, "PBEsol": 1.19, "LDA": 1.26, "HSE06": 1.1}, "e31_C_per_m2": {"r²SCAN+rVV10": -0.62, "r²SCAN": -0.59, "PBEsol": -0.59, "LDA": -0.63, "HSE06": -0.52}, "e15_C_per_m2": {"r²SCAN+rVV10": -0.5, "r²SCAN": -0.47, "PBEsol": -0.46, "LDA": -0.5, "HSE06": -0.41}, "d33_pm_per_V": {"r²SCAN+rVV10": 11.7, "r²SCAN": 10.8, "PBEsol": 11.2, "LDA": 11.1, "HSE06": 9.4}, "d31_pm_per_V": {"r²SCAN+rVV10": -5.9, "r²SCAN": -5.5, "PBEsol": -5.7, "LDA": -5.7, "HSE06": -4.6}, "d15_pm_per_V": {"r²SCAN+rVV10": -13.9, "r²SCAN": -12.5, "PBEsol": -13.2, "LDA": -13.4, "HSE06": -10.0}, "d33f_pm_per_V": {"r²SCAN+rVV10": 5.75, "r²SCAN": 5.51, "PBEsol": 5.65, "LDA": 5.43, "HSE06": 5.18}, "e31f_C_per_m2": {"r²SCAN+rVV10": -1.25, "r²SCAN": -1.16, "PBEsol": -1.17, "LDA": -1.26, "HSE06": -1.02}, "thickness_coupling_kt2_percent": {"r²SCAN+rVV10": 7.6, "r²SCAN": 6.9, "PBEsol": 6.4, "LDA": 6.9, "HSE06": 6.4}, "C33_GPa": {"r²SCAN+rVV10": 218, "r²SCAN": 216, "PBEsol": 210, "LDA": 231, "HSE06": 212}, "C11_GPa": {"r²SCAN+rVV10": 199, "r²SCAN": 197, "PBEsol": 191, "LDA": 208, "HSE06": 199}, "C12_GPa": {"r²SCAN+rVV10": 122, "r²SCAN": 117, "PBEsol": 114, "LDA": 127, "HSE06": 111}, "C13_GPa": {"r²SCAN+rVV10": 110, "r²SCAN": 105, "PBEsol": 102, "LDA": 115, "HSE06": 97}, "C44_GPa": {"r²SCAN+rVV10": 36, "r²SCAN": 37, "PBEsol": 35, "LDA": 37, "HSE06": 41}, "sound_speed_along_c_km_per_s": {"r²SCAN+rVV10": 6.48, "r²SCAN": 6.45, "PBEsol": 6.33, "LDA": 6.54, "HSE06": 6.41}, "gap_eV": {"r²SCAN+rVV10": 1.3, "r²SCAN": 1.34, "PBEsol": 0.79, "LDA": 0.87, "HSE06": 2.47}, "lattice_constants_A": {"r²SCAN+rVV10": [3.268, 5.278], "r²SCAN": [3.279, 5.294], "PBEsol": [3.272, 5.291], "LDA": [3.23, 5.23], "HSE06": [3.295, 5.302]}, "what_explains_them_in_r²SCAN+rVV10": {"c_over_a": 1.615, "mean_u": 0.3787, "least_and_most_buckling_of_a_column_A": [0.33, 0.69], "volume_per_cation_site_A3": 24.41, "density_g_per_cm3": 5.627, "by_element": {"Zn": {"coordination": 3.8, "bond_A": 1.982, "bader_charge_e": 1.26, "born_charge_11_33_e": [2.09, 2.16], "shift_against_O_pm_per_MV_per_cm": 0.33, "shift_against_O_pm_per_percent_of_strain": 1.33}, "O": {"coordination": 4.0, "bond_A": 1.973, "bader_charge_e": -1.29, "born_charge_11_33_e": [-2.14, -2.19]}, "S": {"coordination": 4.0, "bond_A": 2.277, "bader_charge_e": -1.01, "born_charge_11_33_e": [-1.49, -1.86], "shift_against_O_pm_per_MV_per_cm": 0.07, "shift_against_O_pm_per_percent_of_strain": -0.18}}, "vacancies'_and_guest_anions'_sites": [{"what": "S", "bonded_sites": ["Zn", "Zn", "Zn", "Zn"]}, {"what": "S", "bonded_sites": ["Zn", "Zn", "Zn", "Zn"]}, {"what": "S", "bonded_sites": ["Zn", "Zn", "Zn", "Zn"]}, {"what": "S", "bonded_sites": ["Zn", "Zn", "Zn", "Zn"]}], "effective_polar_frequency_11_33_per_cm": [390, 371], "ions'_part_of_the_permittivity_33": {"linear": 5.21, "between fields of ±1 MV/cm": 5.21}, "with_the_ions_clamped": {"e33_C_per_m2": -0.66, "C33_GPa": 301}, "ions'_part_of_e33_C_per_m2": {"linear": 1.91, "between strains of ±0.5%": 1.91}}}}, "changes": {"from": "ZnO, stress-free", "the wurtzite phase's static permittivity along c": {"r²SCAN+rVV10": 0.34, "r²SCAN": 0.34, "PBEsol": 0.27, "LDA": 0.34, "HSE06": 0.43, "methods_agree_on_the_sign": "yes"}, "the wurtzite phase's e33, in C/m²": {"r²SCAN+rVV10": -0.08, "r²SCAN": -0.07, "PBEsol": -0.06, "LDA": -0.06, "HSE06": -0.06, "methods_agree_on_the_sign": "yes"}, "the wurtzite phase's d33 with its plane clamped, in pm/V": {"r²SCAN+rVV10": -0.2, "r²SCAN": -0.2, "PBEsol": -0.1, "LDA": -0.08, "HSE06": -0.12, "methods_agree_on_the_sign": "yes"}, "the wurtzite phase's thickness coupling kt², in %": {"r²SCAN+rVV10": -1.0, "r²SCAN": -0.9, "PBEsol": -0.5, "LDA": -0.6, "HSE06": -0.7, "methods_agree_on_the_sign": "yes"}, "the wurtzite phase's C33, in GPa": {"r²SCAN+rVV10": -5, "r²SCAN": -5, "PBEsol": -7, "LDA": -8, "HSE06": -7, "methods_agree_on_the_sign": "yes"}}, "r²SCAN+rVV10_structure_of_the_wurtzite_phase": {"cell_A": [[9.805, 0.0, 0.0], [0.0, 11.322, 0.0], [0.0, 0.0, 10.555]], "fractional_positions": {"Zn": "0.0005 0.9901 0.0031; 0.1649 0.2508 0.9663; 0.9794 0.1504 0.2521; 0.1683 0.4419 0.2521; 0.0005 0.9901 0.5031; 0.1649 0.2508 0.4663; 0.9794 0.1504 0.7521; 0.1683 0.4419 0.7521; 0.0206 0.5162 0.0021; 0.1720 0.7555 0.0043; 0.9995 0.6766 0.2531; 0.1687 0.9186 0.2529; 0.0206 0.5162 0.5021; 0.1720 0.7555 0.5043; 0.9995 0.6766 0.7531; 0.1687 0.9186 0.7529; 0.3344 0.0022 0.0028; 0.5015 0.2505 0.0018; 0.3541 0.1565 0.2520; 0.4985 0.4162 0.2518; 0.3344 0.0022 0.5028; 0.5015 0.2505 0.5018; 0.3541 0.1565 0.7520; 0.4985 0.4162 0.7518; 0.3358 0.5041 0.0041; 0.4973 0.7535 0.0044; 0.3359 0.6732 0.2542; 0.5027 0.9132 0.2544; 0.3358 0.5041 0.5041; 0.4973 0.7535 0.5044; 0.3359 0.6732 0.7542; 0.5027 0.9132 0.7544; 0.6641 0.9935 0.0042; 0.8317 0.2248 0.0021; 0.6642 0.1626 0.2541; 0.8351 0.4158 0.2163; 0.6641 0.9935 0.5042; 0.8317 0.2248 0.5021; 0.6642 0.1626 0.7541; 0.8351 0.4158 0.7163; 0.6459 0.5102 0.0020; 0.8313 0.7480 0.0029; 0.6656 0.6644 0.2528; 0.8280 0.9112 0.2543; 0.6459 0.5102 0.5020; 0.8313 0.7480 0.5029; 0.6656 0.6644 0.7528; 0.8280 0.9112 0.7543", "O": "0.9956 0.9875 0.1906; 0.9983 0.1524 0.4368; 0.1743 0.4251 0.4366; 0.9956 0.9875 0.6906; 0.9983 0.1524 0.9368; 0.1743 0.4252 0.9366; 0.0017 0.5143 0.1868; 0.1693 0.7529 0.1919; 0.0044 0.6792 0.4406; 0.1707 0.9187 0.4407; 0.0017 0.5143 0.6868; 0.1693 0.7529 0.6919; 0.0044 0.6792 0.9406; 0.1707 0.9187 0.9407; 0.3382 0.9937 0.1904; 0.5071 0.2514 0.1895; 0.3399 0.1647 0.4374; 0.4929 0.4153 0.4395; 0.3382 0.9937 0.6904; 0.5071 0.2514 0.6895; 0.3399 0.1647 0.9374; 0.4929 0.4153 0.9395; 0.3400 0.5096 0.1907; 0.5024 0.7503 0.1914; 0.3340 0.6695 0.4420; 0.4976 0.9164 0.4414; 0.3400 0.5096 0.6907; 0.5024 0.7503 0.6914; 0.3340 0.6695 0.9420; 0.4976 0.9164 0.9414; 0.6660 0.9971 0.1920; 0.8257 0.2415 0.1866; 0.6600 0.1571 0.4407; 0.6660 0.9971 0.6920; 0.8257 0.2415 0.6866; 0.6600 0.1571 0.9407; 0.6601 0.5020 0.1874; 0.8293 0.7479 0.1907; 0.6618 0.6729 0.4404; 0.8307 0.9138 0.4419; 0.6601 0.5020 0.6874; 0.8293 0.7479 0.6907; 0.6618 0.6729 0.9404; 0.8307 0.9138 0.9419", "S": "0.1644 0.2518 0.1847; 0.1644 0.2518 0.6847; 0.8356 0.4148 0.4347; 0.8356 0.4148 0.9347"}}, "run_times": ["one phase's search with PET-MAD, and its r²SCAN+rVV10 relaxations in our DFT code, 2 runs (96 atoms): 444 to 900 s each on 8 vCPUs (AMD EPYC).", "r²SCAN+rVV10 relaxations and responses to fields and strains, for 1 phase, in our DFT code (96 atoms): 115 s on one H100.", "the phases relaxed again in r²SCAN, in our DFT code, with steps from PET-MAD (96 atoms): 36 s on 8 vCPUs (AMD EPYC).", "r²SCAN relaxations and responses to fields and strains, for 1 phase, in our DFT code (96 atoms): 80 s on one H100.", "the phases relaxed again in PBEsol, in our DFT code, with steps from PET-MAD (96 atoms): 58 s on 8 vCPUs (Intel Xeon).", "PBEsol relaxations and responses to fields and strains, for 1 phase, in our DFT code (96 atoms): 70 s on one H100.", "the phases relaxed again in LDA, in our DFT code, with steps from PET-MAD (96 atoms): 70 s on 8 vCPUs (AMD EPYC).", "LDA relaxations and responses to fields and strains, for 1 phase, in our DFT code (96 atoms): 66 s on one H100.", "HSE06 relaxations and responses to fields and strains, for 1 phase, in our DFT code (96 atoms): 230 s on one H100."]}